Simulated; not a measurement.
{"formula": "CaV2O5", "space_group": "Pmmn", "property": "band gap", "method": {"name": "HSE06, without phonons or spin–orbit coupling", "program": "dft", "known_error": "In our tests on seven magnetic oxides of Ti or V, HSE06's gap was 0.9 to 2.2 eV wider than the measured one."}, "notes": ["HSE06's band edges were sought on its k-mesh, at points where the ground state's bands lie at or near their edges, and where its own levels pointed to a narrower gap. So a place that symmetry doesn't fix is usually taken from those bands, and is only rough.", "Excitations within a partly filled d shell can absorb light far below this gap.", "Coordinates of k are in the reciprocal axes of the conventional cell.", "The remaining notes are on the crystal's structure and ground state.", "r²SCAN+U can choose the wrong magnetic order, or give one to a crystal that really has none.", "A U can give moments to a compound with one d electron that really has none, as it does the metal SrVO₃, and VO₂, whose ions really pair."], "structure": {"origin_choice": 2, "cell": {"a": 3.57, "b": 11.334, "c": 4.94}, "sites": [["Ca", "2a", 0.25, 0.25, 0.1527], ["V", "4e", 0.25, 0.5966, 0.3876], ["O", "2b", 0.25, 0.75, 0.546], ["O", "4e", 0.25, 0.0745, 0.4645], ["O", "4e", 0.25, 0.624, 0.0597]], "relaxed_in": "r²SCAN+U (U = 1 eV on V)", "starting_structure": "a calculated one from the Materials Project"}, "values": {"band_gap_eV": 3.32, "gap_type": "indirect, but nearly direct", "valence_top_at": "near k = (0.44, 0, 0)", "conduction_bottom_at": "near k = (0.46, 0.48, 0.5)", "least_direct_gap_eV": 3.34, "least_direct_gap_at": "near k = (0.46, 0.48, 0.5)", "sizes_of_the_largest_moments_within_atomic_spheres_μB": {"V": 0.71}}, "ground_state": {"method": "r²SCAN+U", "program": "dft", "energy_above_hull_meV_per_atom": 0, "band_gap_eV": 1.69, "magnetic_order": "antiferromagnetic"}, "run_times": {"this_property": ["HSE06 single point with band energies (16 atoms, 36 k-points, bands at 5 k-points, spin-polarised): 4.2 min on 16 vCPUs (AMD EPYC)."]}}